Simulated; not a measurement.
{"formula": "Ca3CoRhO6", "space_group": "C2/c", "property": "electric field gradients and quadrupole couplings", "method": {"name": "r²SCAN+U (U = 2.3 eV on Co)", "program": "dft", "known_error": "In our tests on 74 crystals, none a known magnet or with a U, 83 quadrupole couplings lay typically 10% from the measured ones, but small ones can be far off, and in four salts with nearly degenerate d orbitals Fe's Mössbauer splittings were mostly 1.6 to 3 times too large."}, "notes": ["The gradients are for atoms at rest. Vzz is the tensor's principal value of largest size. A coupling is the size of eQVzz/h, for the isotope's tabulated quadrupole moment Q (Stone, IAEA, INDC(NDS)-0833, 2021). A site's number counts its element's sites in the structure's order.", "The gradients are those of the magnetic state, whose order, uneven filling of the orbitals or slight distortion can give a site a gradient or an asymmetry that the structure's symmetry forbids. Where it makes a site's atoms differ, the largest is given. An NQR line leaves out the hyperfine field of that order, which would split it.", "The remaining notes are on the crystal's structure and ground state.", "r²SCAN+U can choose the wrong magnetic order, or give one to a crystal that really has none."], "caution": "Some of these results are doubtful; see the notes after them.", "structure": {"cell": {"a": 8.868, "b": 9.148, "c": 6.443, "beta": 92.6}, "sites": [["Ca", "4e", 0, 0.1182, 0.25], ["Ca", "8f", 0.1812, 0.4345, 0.3879], ["Co", "4e", 0, 0.7602, 0.25], ["Rh", "4c", 0.25, 0.25, 0], ["O", "8f", 0.0602, 0.3538, 0.0512], ["O", "8f", 0.1229, 0.0784, 0.9117], ["O", "8f", 0.222, 0.3139, 0.7037]], "relaxed_in": "r²SCAN+U (U = 2.3 eV on Co)", "starting_structure": "a calculated one from the Materials Project"}, "values": {"sites": {"Ca1": {"Vzz_1e21_V_per_m2": 1.24, "asymmetry": 0.91, "isotope": "43Ca", "quadrupole_coupling_size_MHz": 1.22, "highest_NQR_line_MHz": 0.238}, "Ca2": {"Vzz_1e21_V_per_m2": 1.01, "asymmetry": 0.34, "isotope": "43Ca", "quadrupole_coupling_size_MHz": 0.997, "highest_NQR_line_MHz": 0.211}, "Co": {"Vzz_1e21_V_per_m2": 3.1, "asymmetry": 0.8, "Vzz_axis": "at 78° to its shortest bond (to O)", "isotope": "59Co", "quadrupole_coupling_size_MHz": 31.5, "highest_NQR_line_MHz": 6.29}, "Rh": {"Vzz_1e21_V_per_m2": 16.8, "asymmetry": 0.89}, "O1": {"Vzz_1e21_V_per_m2": -6.96, "asymmetry": 0.83, "isotope": "17O", "quadrupole_coupling_size_MHz": 4.31, "highest_NQR_line_MHz": 1.17}, "O2": {"Vzz_1e21_V_per_m2": 6.36, "asymmetry": 0.81, "isotope": "17O", "quadrupole_coupling_size_MHz": 3.93, "highest_NQR_line_MHz": 1.07}, "O3": {"Vzz_1e21_V_per_m2": 6.51, "asymmetry": 0.95, "isotope": "17O", "quadrupole_coupling_size_MHz": 4.03, "highest_NQR_line_MHz": 1.08}}}, "ground_state": {"method": "r²SCAN+U", "program": "dft", "energy_above_hull_meV_per_atom": 20, "magnetic_order": "antiferromagnetic"}, "notes_on_the_results": {"notes": ["By Löwdin's projections, Co's d orbitals hold 7.21 electrons, and dxy + dx²−y² − (dxz + dyz)/2 − dz² is +0.11, with z along the axis of Vzz. These counts move charge from anions to cations, so they compare only between sites with like neighbours, and to about 0.03 electron. A positive imbalance makes Vzz more positive, but uneven p orbitals, which aren't counted, often outweigh it.", "Where the asymmetry is near 1, Vzz's sign and axis say little.", "The remaining notes are on the crystal's structure and ground state.", "The electrons with a U may settle in several states, and this is the lowest that a search found in this cell.", "The crystal has moments on Rh, which has no U, and in our tests on such compounds so narrow a gap in r²SCAN+U was typically a seventh of HSE06's.", "The ground state leaves out spin–orbit coupling, which is strong on Rh, and can change or remove the moments, and with them the order and any gap."]}, "run_times": {"this_property": ["r²SCAN+U single point with electric field gradients (44 atoms, 72 k-points, spin-polarised): 87 s on 16 vCPUs (AMD EPYC).", "r²SCAN+U single point (44 atoms, 72 k-points, spin-polarised): 92 s on 16 vCPUs (AMD EPYC).", "Together these used 48 vCPU-minutes."]}}